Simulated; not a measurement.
{"formula": "Ca4PS2", "space_group": "Cmcm", "property": "electric field gradients and quadrupole couplings", "method": {"name": "r²SCAN+rVV10", "program": "dft", "known_error": "In our tests on 74 crystals, none a known magnet or with a U, 83 quadrupole couplings lay typically 10% from the measured ones, but small ones can be far off, and in four salts with nearly degenerate d orbitals Fe's Mössbauer splittings were mostly 1.6 to 3 times too large."}, "notes": ["The gradients are for atoms at rest. Vzz is the tensor's principal value of largest size. A coupling is the size of eQVzz/h, for the isotope's tabulated quadrupole moment Q (Stone, IAEA, INDC(NDS)-0833, 2021). A site's number counts its element's sites in the structure's order.", "The gradients are those of the magnetic state, whose order, uneven filling of the orbitals or slight distortion can give a site a gradient or an asymmetry that the structure's symmetry forbids. Where it makes a site's atoms differ, the largest is given. An NQR line leaves out the hyperfine field of that order, which would split it.", "The remaining notes are on the crystal's structure and ground state.", "r²SCAN+rVV10 can give a metal moments that are too large, or that the real one lacks, and can choose the wrong order."], "caution": "Some of these results are doubtful; see the notes after them.", "values": {"sites": {"Ca1": {"Vzz_1e21_V_per_m2": 4.75, "asymmetry": 0.12, "isotope": "43Ca", "quadrupole_coupling_size_MHz": 4.69, "highest_NQR_line_MHz": 1.0}, "Ca2": {"Vzz_1e21_V_per_m2": 0.86, "asymmetry": 0.61, "isotope": "43Ca", "quadrupole_coupling_size_MHz": 0.846, "highest_NQR_line_MHz": 0.174}, "Ca3": {"Vzz_1e21_V_per_m2": 0.98, "asymmetry": 0.86, "isotope": "43Ca", "quadrupole_coupling_size_MHz": 0.969, "highest_NQR_line_MHz": 0.191}, "P": {"Vzz_1e21_V_per_m2": 3.8, "asymmetry": 0.98}, "S": {"Vzz_1e21_V_per_m2": -0.41, "asymmetry": 0.47, "Vzz_axis": "at 76° to its shortest bond (to Ca)", "isotope": "33S", "quadrupole_coupling_size_MHz": 0.68, "highest_NQR_line_MHz": 0.352}}}, "structure": {"cell": {"a": 4.02, "b": 13.038, "c": 13.349}, "sites": [["Ca", "4a", 0, 0, 0], ["Ca", "4c", 0, 0.4547, 0.25], ["Ca", "8f", 0, 0.274, 0.6276], ["P", "4c", 0, 0.1131, 0.25], ["S", "8f", 0, 0.3661, 0.0581]], "relaxed_in": "r²SCAN+rVV10", "starting_structure": "a calculated one from the Alexandria database"}, "ground_state": {"method": "r²SCAN+rVV10", "program": "dft", "energy_above_hull_meV_per_atom": 85, "magnetic_order": "ferromagnetic", "kind_of_order_is_decided_in_this_method": false}, "notes_on_the_results": {"notes": ["By Löwdin's projections, S's p orbital along the axis of Vzz holds 1.65 electrons, and the two across it 1.65 each on average. These counts move charge from anions to cations, so they compare only between sites with like neighbours, and to about 0.03 electron. In our tests an imbalance of under 0.2 electron followed the gradient poorly.", "At Ca1, Ca2, Ca3 and P, a coarser mesh of k-points may change the gradient by up to a quarter, or by 0.04 × 10²¹ V/m² where it is small.", "Where the asymmetry is near 1, Vzz's sign and axis say little.", "The remaining notes are on the crystal's structure and ground state.", "The magnetic order is undecided, since a rougher run with opposed spins, which are slight within the atomic spheres, ended near or below parallel spins and wasn't followed up.", "The ground state's bands, in r²SCAN+rVV10, touch or overlap only slightly, and that functional can close a real gap."]}, "run_times": {"this_property": ["r²SCAN+rVV10 single point with electric field gradients, 2 runs (14 atoms, spin-polarised): 42 s (288 k-points) and 67 s (576 k-points) on 16 vCPUs (Intel Xeon).", "r²SCAN+rVV10 single point (14 atoms, 288 k-points, spin-polarised): 60 s on 16 vCPUs (Intel Xeon).", "Together these used 45 vCPU-minutes."]}}